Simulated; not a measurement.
{"film": "amorphous In–Ga–Zn oxide (In:Ga:Zn = 1:4:1)", "defect": "an oxygen vacancy", "method": "Plane-wave PAW DFT in VASP 6.6.1, with the potentials In_d, Ga_d_GW, Zn, O and H, at 450 eV, in a periodic amorphous cell of about 72 metal atoms, made self-consistent at the one k-point (¼, ¼, ¼). Each run begins with a rough one in PBEsol, which in a charged cell gives a BRMIX warning, as it starts from neutral atoms. Every run is a single point at a structure that r²SCAN relaxed in our DFT code, in a cell that a learned potential had quenched. A defect's structure is a minimum from a search about one site. It needn't be the lowest there, nor its charge the stable one. The cell has one defect for about 100 O, and a uniform background cancels any charge. Its O are matched to the perfect film's by the least movement, which also names any vacant site, and a distance from the defect is from the nearest of that site and its H. The O K edge is the absorption of X-rays by one O's 1s electron, in the dipole approximation, as the mean of three polarisations. The cell is made self-consistent, without spin, with a whole 1s electron or half of one taken from that O and from the cell, in the meta-GGA r²SCAN or LAK. With that density held, the empty levels are found at four special k-points. A line's energy is its level, plus the cost in total energy of the whole hole in the same functional, plus one constant for each method, which puts crystalline ZnO's highest peak at 537.6 eV, the median of seven published spectra, which span 1.1 eV. Lines are Gaussians, 1 eV wide at half height, and there are no vibrations or excitations of a second electron. Everything is for 528 to 548 eV. The edge is where the cross-section first reaches 0.25 Mb, the mean energy is weighted by it, and a peak is a maximum that stands out by 3% of the highest. An initial-state shift is the depth of r²SCAN's 1s level with no hole, less the mean in the perfect cell. For that, the levels of the half of the atoms that lie furthest from the defect are aligned with the perfect cell's. The O is the hydroxyl's, or at a vacancy the one within 4 Å whose level the vacancy changes most, up or down. It's compared with the O at the same site of the perfect film. A film's spectrum would be the mean over all its O. In, Ga and Zn count as bonded to O within 2.65, 2.35 and 2.5 Å, and to H within 2.45, 2.2 and 2.25, and H to O within 1.3.", "film's_making": "The film is modelled by 8 cubic, periodic and stoichiometric cells of 174 atoms, with no surface and no hydrogen of their own. A learned potential cooled each from a melt, at 10 K/ps from 1,900 to 700 K, at no pressure. r²SCAN relaxed the cells to zero pressure, though a cube keeps a shear stress of about 1 GPa, and aged them: it put a vacancy (neutral, and +2) or a proton at each O, or a hydride beside each metal atom, relaxed, undid that and relaxed again, and kept any form that was over 0.04 eV lower with no O–O or metal–metal bond. A wider search can still find lower ones. A sputtered or ALD film isn't made so, and its structure may differ.", "known_errors": "At three sites in r²SCAN with a whole hole, a 3×3×3 mesh in place of the four k-points changed the cross-section by 1% on average, and moved the edge and peaks by at most 0.1 eV, though a faint peak can come or go. No larger cell was tried, and no second code has repeated a spectrum.", "lab_check": "Six measured peaks of crystalline β-Ga₂O₃, In₂O₃ and Mg(OH)₂ were compared with our nearest ones. On the scale that we had fixed beforehand, from the highest peaks of ZnO and MgO, r²SCAN's with a whole hole were 1.0 eV off on average, or 30% of the peaks' spacing, which misses our bar of 15%. That matched different peaks of MgO, so after seeing the spectra we set the scale here on ZnO alone. On it the miss is 0.5 eV (15%) with a whole hole in either functional, which is no fresh test. Half a hole does as well on the oxides, but gives no separate first peak in the hydroxide. The heights weren't checked, and we found no measured spectrum of a film like these or of a defect.", "series": "O K edges: oxygen vacancies in amorphous In–Ga–Zn oxide (In:Ga:Zn = 1:4:1)", "cell": {"name": "cell 4, site 108", "atoms_with_no_defect": "In12 Ga48 Zn12 O102", "side_Å": 12.87, "film's_density_g/cm³": 5.53}, "charge": "0", "metals_about_the_vacant_site_in_the_perfect_film": "Ga2Zn", "atoms_within_4_Å_of_the_defect_or_described_below,_by_their_numbers_in_this_cell,_xyz_in_Å": "the vacant site: 0.00 0.00 0.00; Ga 34: -0.15 0.27 1.49; Ga 21: -1.10 -1.14 -0.37; O 152: 1.76 0.11 1.57; O 163: -1.87 -0.12 -1.88; O 108: -1.47 1.67 1.49; Zn 63: -0.65 1.24 -2.34; O 157: -0.17 -2.41 -1.44; O 97: 0.19 -2.49 1.50; Ga 39: 1.81 -1.76 1.63; O 93: 1.23 1.28 -2.81; O 168: -2.72 -2.00 0.07; O 151: -0.20 0.07 3.42; Ga 20: 1.63 -2.85 -1.29; O 145: 2.73 -2.24 0.10; O 102: -1.41 2.92 -1.60; O 120: -2.48 -0.82 2.56; O 160: 3.32 0.88 -1.35; Ga 49: -3.04 0.85 2.03; Ga 27: 2.56 -0.06 -2.76; O 80: 1.33 3.60 -0.32; Ga 55: 2.70 2.65 -1.18", "about_this_form": ["The perfect film here is a lower form of the cell, to which the search for this defect led."], "O": "atom 80", "is": "the most changed O within 4 Å", "neighbours_(and_how_many_O_each_metal_has)": "Ga at 1.88 Å (4 O), Ga at 1.95 Å (5 O), Ga at 1.95 Å (4 O)", "from_the_defect_Å": 3.85, "in_the_perfect_film": "Ga at 1.83 Å (4 O), Ga at 1.90 Å (5 O), Zn at 2.20 Å (5 O)", "moved_from_there_Å": 1.01, "initial-state_shift_in_r²SCAN_eV": 0.81, "of_which_the_change_from_the_perfect_film_eV": 0.96, "absorption_in_the_perfect_film": {"cross-section_in_Mb_at_every_0.5_eV_from_528_eV": {"r²SCAN, whole hole": "0.00 0.00 0.00 0.00 0.00 0.00 0.03 0.10 0.20 0.34 0.59 0.82 0.96 1.24 1.44 1.16 0.79 0.65 0.59 0.54 0.52 0.54 0.58 0.61 0.62 0.58 0.58 0.61 0.54 0.41 0.32 0.30 0.32 0.30 0.30 0.32 0.32 0.32 0.34 0.37 0.40", "r²SCAN, half a hole": "0.00 0.00 0.00 0.00 0.00 0.01 0.05 0.10 0.18 0.31 0.46 0.61 0.81 1.15 1.43 1.33 1.11 0.95 0.80 0.72 0.69 0.67 0.68 0.75 0.78 0.74 0.75 0.77 0.69 0.54 0.45 0.42 0.38 0.35 0.36 0.36 0.35 0.36 0.38 0.41 0.44", "LAK, whole hole": "0.00 0.00 0.00 0.00 0.00 0.01 0.04 0.11 0.21 0.35 0.60 0.80 0.95 1.26 1.44 1.11 0.74 0.63 0.57 0.50 0.48 0.51 0.55 0.58 0.59 0.55 0.55 0.59 0.53 0.40 0.32 0.31 0.32 0.30 0.30 0.32 0.32 0.31 0.33 0.37 0.39"}, "peaks_in_eV_(and_Mb)": {"r²SCAN, whole hole": "534.9 (1.44), 539.8 (0.62), 541.5 (0.61)", "r²SCAN, half a hole": "535.1 (1.44), 539.9 (0.79)", "LAK, whole hole": "534.9 (1.44), 539.8 (0.59)"}, "edge_eV": {"r²SCAN, whole hole": 532.22, "r²SCAN, half a hole": 532.3, "LAK, whole hole": 532.19}, "mean_energy_eV": {"r²SCAN, whole hole": 538.47, "r²SCAN, half a hole": 538.81, "LAK, whole hole": 538.44}}, "absorption_with_the_defect": {"cross-section_in_Mb_at_every_0.5_eV_from_528_eV": {"r²SCAN, whole hole": "0.00 0.00 0.00 0.00 0.00 0.00 0.00 0.01 0.04 0.12 0.34 0.87 1.40 1.40 1.11 1.04 1.08 1.00 0.81 0.71 0.66 0.64 0.61 0.58 0.56 0.49 0.42 0.37 0.35 0.37 0.37 0.34 0.32 0.36 0.37 0.35 0.33 0.30 0.29 0.29 0.29", "r²SCAN, half a hole": "0.00 0.00 0.00 0.00 0.00 0.00 0.00 0.01 0.05 0.12 0.28 0.58 0.93 1.13 1.16 1.32 1.40 1.23 1.05 0.95 0.90 0.83 0.80 0.81 0.76 0.67 0.57 0.50 0.49 0.50 0.46 0.41 0.42 0.44 0.42 0.40 0.37 0.34 0.33 0.32 0.33", "LAK, whole hole": "0.00 0.00 0.00 0.00 0.00 0.00 0.00 0.01 0.05 0.14 0.40 0.93 1.38 1.34 1.09 1.05 1.09 0.95 0.74 0.65 0.62 0.62 0.58 0.55 0.52 0.47 0.41 0.36 0.34 0.35 0.36 0.34 0.33 0.36 0.36 0.34 0.32 0.29 0.28 0.28 0.29"}, "peaks_in_eV_(and_Mb)": {"r²SCAN, whole hole": "534.2 (1.47), 544.8 (0.37)", "r²SCAN, half a hole": "535.9 (1.41)", "LAK, whole hole": "534.2 (1.42), 535.9 (1.10)"}, "edge_eV": {"r²SCAN, whole hole": 532.86, "r²SCAN, half a hole": 532.92, "LAK, whole hole": 532.78}, "mean_energy_eV": {"r²SCAN, whole hole": 538.39, "r²SCAN, half a hole": 538.81, "LAK, whole hole": 538.34}}, "change_from_the_perfect_film_eV": {"edge": {"r²SCAN, whole hole": 0.63, "r²SCAN, half a hole": 0.63, "LAK, whole hole": 0.6}, "mean energy": {"r²SCAN, whole hole": -0.08, "r²SCAN, half a hole": 0.01, "LAK, whole hole": -0.1}}, "run_times": ["r²SCAN ground state, with core levels and field gradients, in VASP, 2 runs (173 to 174 atoms): 946 to 986 s each on 16 vCPUs (AMD EPYC).", "r²SCAN single point with a core hole, and its absorption at that density, in VASP, 2 runs (173 to 174 atoms): 1,813 to 2,460 s each on 16 vCPUs (AMD EPYC, Intel Xeon).", "r²SCAN single point with half a core hole, and its absorption at that density, in VASP, 2 runs (173 to 174 atoms): 2,354 to 2,379 s each on 16 vCPUs (Intel Xeon).", "LAK single point with a core hole, and its absorption at that density, in VASP, 2 runs (173 to 174 atoms): 2,423 to 2,653 s each on 16 vCPUs (AMD EPYC, Intel Xeon).", "LAK ground state, with core levels and field gradients, in VASP, 2 runs (173 to 174 atoms): 1,135 to 1,214 s each on 16 vCPUs (AMD EPYC)."]}